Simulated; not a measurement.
{"formula": "Ca2CdNpO6", "space_group": "R3", "property": "effective masses", "method": {"name": "r²SCAN without spin–orbit coupling or phonons, as the bare bands' conductivity masses, averaged over each edge's carriers at 300 K", "program": "Our DFT code and BoltzTraP2 26.3.1"}, "notes": ["A carrier's mass is the harmonic mean over directions.", "The distance to the next band is the least at one k-point, among the states within 0.1 eV of the edge.", "The moments are held in their order, which a real crystal may have lost at 300 K. Another order, even of nearly the same energy, can halve or double a heavy mass.", "Values are capped at 50 mₑ. A heavier mass is only rough, and the interpolation's noise can make it far too light.", "In reality an actinide's 5f bands are much changed by spin–orbit coupling and by correlation, which are left out, so the figures for any edge that is made of them are only a rough guide.", "The remaining notes are on the crystal's structure and ground state.", "A partly filled 5f shell has several states in r²SCAN, and a calculation can end in one that is up to 0.1 eV per atom above the lowest, with another gap and another ranking of the magnetic orders.", "The ground state's moments on neptunium are the spins alone, without the orbital moments that spin–orbit coupling brings. The real moments on neptunium, and their order, may be quite different, or they may vanish.", "r²SCAN puts the filled 5f levels of neptunium too high and the empty ones too low, so the real gap may be much wider than r²SCAN's, as it was by 1.5 to 2 eV in our tests of three dioxides.", "With spin–orbit coupling a gap in r²SCAN is usually too narrow, so it needn't be nearer the real one than the gap without.", "r²SCAN can choose the wrong magnetic order, or give one to a crystal that really has none."], "caution": "Some of these results are doubtful; see the notes after them.", "structure": {"cell": {"a": 5.775, "c": 14.805}, "sites": [["Ca", "3a", 0, 0, 0], ["Ca", "3a", 0, 0, 0.4922], ["Cd", "3a", 0, 0, 0.2175], ["Np", "3a", 0, 0, 0.7088], ["O", "9b", 0.0012, 0.3866, 0.4457], ["O", "9b", 0.0681, 0.6928, 0.2876]], "relaxed_in": "r²SCAN", "starting_structure": "a calculated one from the Alexandria database"}, "values": {"electron_mass_mₑ": 5.1, "electron_masses_by_direction_mₑ": {"in the ab plane": 4.7, "along c": 6.3}, "electron_density_of_states_mass_mₑ": 3.6, "effective_density_of_conduction_states_at_300_K_per_cm3": 1.7e+20, "distance_to_the_next_conduction_band_of_its_spin_eV": 0.08, "hole_mass_mₑ": "over 50", "hole_masses_by_direction_mₑ": {"in the ab plane": "over 50", "along c": "over 50"}, "hole_density_of_states_mass_mₑ": 38, "effective_density_of_valence_states_at_300_K_per_cm3": 5.8e+21, "distance_to_the_next_valence_band_of_its_spin_eV": 0.51}, "ground_state": {"method": "r²SCAN", "program": "our DFT code", "energy_above_hull_meV_per_atom": 30, "magnetic_order": "antiferromagnetic", "kind_of_order_is_decided_in_this_method": false}, "repeats": [{"of": "a calculation of effective masses", "report": ["Carrier masses, on the structure that our DFT code relaxed, by BoltzTraP2 on VASP's bands in r²SCAN without spin–orbit coupling, whose gap is 2.15 eV. They are averaged over the carriers in all of a band edge's valleys at 300 K, with one relaxation time. The figures below are only a guide, and don't count as a repeat, whether they agree or not.", "Electrons: 4.87 mₑ in the ab plane and 7.82 along c, with a harmonic mean of 5.57. Their density-of-states mass, with all bands and valleys, is 3.79 mₑ. At the edge's own wavevector, the next band of its spin lies 0.20 eV higher. Among the states within 0.1 eV of the edge, that vertical distance falls to about 0.08 eV.", "Holes: 1300 mₑ in the ab plane and 8300 along c, with a harmonic mean of 1800. Their density-of-states mass, with all bands and valleys, is 37.9 mₑ. At the edge's own wavevector, the next band of its spin lies 0.69 eV lower. Among the states within 0.1 eV of the edge, that vertical distance falls to about 0.53 eV.", "A mass over 50 mₑ is only rough, and the interpolation's noise can make it far too light.", "The magnetic cell is twice as large as the crystal's primitive cell. That folds the bands, so the next band can be the same one, brought from another wavevector.", "The interpolation failed this tool's checks on a uniform k-mesh of 196 points, so these masses are from one of 1,372, with any finer points near the band edges.", "Each run chooses its own uniform k-mesh, which here has 1,372 points, so part of any difference from another run may be the mesh's.", "In reality an actinide's 5f bands are much changed by spin–orbit coupling and by correlation, which are left out, so the figures for any edge that is made of them are only a rough guide.", "VASP's mean masses are 5.57 mₑ for electrons and over 50 for holes. These masses aren't settled, since they fail this tool's usual checks: the holes' interpolated slopes are too far from the calculated ones."], "run_times": {"this_calculation": ["BoltzTraP2, band interpolation and Boltzmann transport, 2 runs (20 atoms, 14 bands): 8 s (209 irreducible k-points) and 10 s (65 irreducible k-points) on 4 vCPUs.", "BoltzTraP2, band interpolation and Boltzmann transport (20 atoms, 14 bands, 757 irreducible k-points): 2.5 min on 32 vCPUs (AMD EPYC)."]}}], "notes_on_the_results": {"notes": ["Holes: 1200 mₑ in the ab plane and 8100 along c, with a harmonic mean of 1700. Their density-of-states mass, with all bands and valleys, is 37.8 mₑ. At the edge's own wavevector, the next band of its spin lies 0.66 eV lower. Among the states within 0.1 eV of the edge, that vertical distance falls to about 0.51 eV.", "The gap of these bands, 2.14 eV, is well under HSE06's, 3.82, so their edges may be other states than the real ones, or have other shapes.", "The magnetic cell is twice as large as the crystal's primitive cell. That folds the bands, so the next band can be the same one, brought from another wavevector.", "The remaining notes are on the crystal's structure and ground state.", "The magnetic order is undecided, since the lowest states are too close to rank with confidence.", "The gap depends on the order: in r²SCAN and on the same k-points, another state, with a net moment of 1.0 μB per formula unit, has a gap that is 0.11 eV narrower."], "on_the_method": {"known_error": "We have no test on magnets or on bands as narrow as its electrons' and holes', whose masses depend strongly on the functional, and whose real carriers often hop as small polarons."}}, "run_times": {"this_property": ["Our DFT code, r²SCAN single point with band energies, 5 runs (20 atoms, 196 k-points, spin-polarised): from 78 s (bands at 1 k-point) to 5.5 min (bands at 320 k-points) on 16 vCPUs, summing to 13 min.", "BoltzTraP2, band interpolation and Boltzmann transport (20 atoms, 14 bands, 75 irreducible k-points): 9 s on 4 vCPUs (AMD EPYC).", "Together these used 3.5 vCPU-hours."]}}